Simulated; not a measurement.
{"formula": "Cs2Pd3US6", "space_group": "Fmmm", "property": "magnetic ground state among collinear orders", "method": {"name": "r²SCAN+rVV10", "program": "dft", "known_error": "On compounds of Ce, Yb and the actinides in our tests, it told rightly whether a magnet has a net moment or is an antiferromagnet in 29 of 41, and gave moments to 30 of 43 that have no magnetic order."}, "notes": ["The moments are spins alone, and a site's is that within a sphere whose radius is about 0.4 of its atom's shortest bond.", "The values with spin–orbit coupling rest on a further run, with no atom moved and the spins started along c. All the others leave it out.", "A partly filled 5f shell has several states in r²SCAN, and a calculation can end in one that is up to 0.1 eV per atom above the lowest, with another gap and another ranking of the magnetic orders.", "The moments on uranium are the spins alone, without the orbital moment, which opposes the spin and is usually as large or larger. The real moments on uranium, and their order, may be quite different, or they may vanish.", "r²SCAN puts the filled 5f levels of uranium too high and the empty ones too low, so the real gap may be much wider than r²SCAN's.", "The ground state's two gaps alone don't show whether spin–orbit coupling has inverted the bands."], "caution": "Some of these results are doubtful; see the notes after them.", "values": {"magnetic_order": "ferromagnetic", "kind_of_order_is_decided_in_this_method": false, "net_moment_μB_per_formula_unit": 2.0, "magnetisation_T": 0.074, "site_moments_μB": {"U": 1.8}, "with_spin_orbit": {"sizes_of_spin_moments_μB": {"U": 1.66}, "net_spin_moment_μB_per_formula_unit": 1.89}, "without_it_on_the_same_k_points": {"sizes_of_spin_moments_μB": {"U": 1.8}, "net_spin_moment_μB_per_formula_unit": 2.0}, "list_of_orders": [{"order": "parallel spins", "energy_meV_per_magnetic_atom": 0}, {"order": "spins opposed in none of the U–U pairs at 5.63 Å, none at 5.68 Å and all at 8.06 Å", "energy_meV_per_magnetic_atom": 0.2}, {"order": "spins opposed in half of the U–U pairs at 5.63 Å, none at 5.68 Å and half at 8.06 Å", "energy_meV_per_magnetic_atom": 1.3}, {"order": "spins opposed in none of the U–U pairs at 5.63 Å, all at 5.68 Å and none at 8.06 Å", "energy_meV_per_magnetic_atom": 2.3}, {"order": "spins opposed in all of the U–U pairs at 5.63 Å, none at 5.68 Å and all at 8.06 Å", "energy_meV_per_magnetic_atom": 2.5}]}, "structure": {"cell": {"a": 9.768, "b": 15.107, "c": 16.97}, "sites": [["Cs", "8f", 0.25, 0.25, 0.25], ["Cs", "8h", 0, 0.2037, 0], ["Pd", "8g", 0.3249, 0, 0], ["Pd", "16n", 0.162, 0, 0.1581], ["U", "8i", 0, 0, 0.3326], ["S", "16m", 0, 0.1051, 0.2006], ["S", "32p", 0.1914, 0.1068, 0.3997]], "relaxed_in": "r²SCAN+rVV10", "starting_structure": "a measured one from the Crystallography Open Database"}, "ground_state": {"method": "r²SCAN+rVV10", "program": "dft", "energy_above_hull_meV_per_atom": 0}, "notes_on_the_results": {"notes": ["By their coarse meshes of k-points, the list's energies can be several meV off.", "The magnetic order is undecided, since the lowest states are too close to rank with confidence. One of them has opposed spins and no net moment, and the values are for another.", "This is the lowest state found from 11 collinear starts. The list's distances and energies, per U, are from rougher runs with fewer k-points, on the structure relaxed from parallel spins. The gap depends on the order: in r²SCAN+rVV10 and on the same k-points, another state, with opposed spins and no net moment, has a gap that is 0.21 eV wider. The list leaves out further states, from +2.3 up."]}}